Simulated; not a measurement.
{"formula": "BaLa2PtO5", "space_group": "P4/mbm", "property": "point defect", "of": {"defect": "N on O's site", "site": ["O", "8k", 0.3586, 0.8586, 0.2464]}, "method": {"name": "HSE06 supercell at one k-point, with the atoms held where r²SCAN left them after a search in PBEsol, and corrected for its size", "program": "VASP 6.6.1, with our DFT code for the band gap and the permittivities, and pydefect 0.10.1 for the correction", "known_error": "Only two deep acceptors' levels were checked, which were 0.06 and 0.13 eV deeper than measured."}, "notes": ["Each charge's spin was chosen at a k-point that splits degenerate levels, and in PBEsol unless another came close there, so a higher one may be the true one. Only the nearest neighbours are listed, so longer bonds may be left out.", "In such a compound of Pt, HSE06's gap may be too wide as well as too narrow, and the levels' depths err with it.", "The remaining notes are on the crystal's structure and ground state.", "In our tests on compounds of Rh, Ir, Pd, Pt or Au with oxygen or a halogen, the gap in r²SCAN was typically 30 to 50% narrower than HSE06's, which may itself be too wide.", "With spin–orbit coupling a gap in r²SCAN is usually too narrow, so it needn't be nearer the real one than the gap without."], "caution": "Some of these results are doubtful; see the notes after them.", "values": {"host_band_gap_eV": 3.67, "stable_charges": [1, 0, -1], "transition_levels": [{"charges": "+1/0", "above_valence_band_eV": 0.94, "below_conduction_band_eV": 2.73}, {"charges": "0/-1", "above_valence_band_eV": 1.34, "below_conduction_band_eV": 2.33}]}, "structure": {"cell": {"a": 6.908, "c": 5.945}, "sites": [["Ba", "2a", 0, 0, 0], ["La", "4h", 0.1753, 0.6753, 0.5], ["Pt", "2d", 0, 0.5, 0], ["O", "2b", 0, 0, 0.5], ["O", "8k", 0.3586, 0.8586, 0.2464]], "relaxed_in": "r²SCAN", "starting_structure": "a measured one from the Crystallography Open Database"}, "ground_state": {"method": "r²SCAN", "program": "our DFT code", "energy_above_hull_meV_per_atom": 0, "magnetic_order": "none"}, "notes_on_the_results": {"notes": ["Charges from +1 to −1 were calculated, in a supercell of 72 atoms whose images lie 11.4 Å apart. There, at one mean-value k-point, away from Γ, VASP relaxed ten defect structures with PBEsol, and then, with r²SCAN, the best at each charge that the defect held. A relaxation stops, often at its first step in the second functional, once it is predicted to gain under 4 meV more in the first or 8 meV in the second, and that gain is counted. One that runs out of steps may have up to 50 meV left. The size correction (after Kumagai and Oba) uses a static permittivity of 27 to 31 by axis. Of two sites it is on the one that is lowest at a charge of −1, by 1.05 eV in PBEsol. Its other charges were started only there, and on another site its levels may differ.", "VASP then ran HSE06 on four of the defect's structures and on the perfect cell, with the atoms held. Those are the states that were stable in r²SCAN or might become so, and the hybrid hasn't tested any other charge. The valence-band top is the perfect cell's highest level, moved by r²SCAN's step from its k-point to the true top, and the gap of 3.7 eV is HSE06's by our DFT code. These values leave out spin–orbit coupling, which narrows the ground state's gap by 0.14 eV.", "As the Fermi level rises through the gap, the defect's charge goes from +1 to 0, then −1. (+1/0) lies 0.94 eV above the valence-band top and 2.73 eV below the conduction-band bottom. (0/−1) lies 1.34 eV above the valence-band top and 2.33 eV below the conduction-band bottom.", "Counting from the valence-band top, the study from r²SCAN's energies, in the same gap, has (+1/0) at 1.05 eV; (0/−1) at 1.42 eV.", "At a charge of −1, it has 1 Pt at 2.00 Å and 3 La at 2.27 to 2.66 Å, where O had 1 Pt at 2.01 Å and 3 La at 2.34 to 2.67 Å. At a charge of 0, with one unpaired electron and 85% of the atoms' spin on one N and one Pt, it has 1 Pt at 1.92 Å and 3 La at 2.41 to 2.73 Å, where O had 1 Pt at 2.01 Å and 3 La at 2.34 to 2.67 Å. At a charge of +1, with two unpaired electrons and 84% of the atoms' spin on one N and one Pt, it has 1 Pt at 1.83 Å and 3 La at 2.54 to 2.82 Å, where O had 1 Pt at 2.01 Å and 3 La at 2.34 to 2.67 Å.", "Much of the conduction-band bottom lies on La, whose 4f levels r²SCAN misplaces, so the defect's levels are less sure than usual."]}, "run_times": {"this_property": ["Our DFT code, r²SCAN single point (18 atoms, 36 k-points): 10 s on 4 vCPUs (AMD EPYC).", "Our DFT code, HSE06 single point with band energies (18 atoms, 36 k-points, bands at 4 k-points): 2.1 min on 16 vCPUs (AMD EPYC).", "Our DFT code, r²SCAN single point with band energies (18 atoms, 5×5×5 k-mesh, bands at 4 k-points): 15 s on 4 vCPUs (AMD EPYC).", "Our DFT code, r²SCAN DFPT Γ-point phonons, permittivity and Born charges with their ground state (18 atoms, 36 k-points, further k-points of its own for the field's response): 43 s on 16 vCPUs (AMD EPYC).", "pydefect, finite-size charge corrections, 17 runs: 2 to 4 s each on 4 vCPUs (AMD EPYC), summing to 45 s.", "Its runs, timed or not, include those on the perfect crystal, and the semilocal search for the defect's structures."]}}